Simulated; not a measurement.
{"formula": "ErAgS2", "space_group": "I4_1md", "property": "Seebeck coefficient against doping and temperature", "of": {"carriers": "electrons"}, "method": {"name": "Boltzmann equation at a constant relaxation time, on r²SCAN's bands with spin–orbit coupling", "program": "VASP 6.6.1 and BoltzTraP2 26.3.1", "known_error": "In our only tests with gaps over 1 eV in r²SCAN, on three oxides and TiCoSb, whose gaps reach 2.2 eV, it fell short of all 14 measured coefficients, typically by a third."}, "notes": ["The bands are VASP's, with its own PAW files, since our DFT code can't give spin–orbit coupling with the PAW files that we made to hold 4f in the core. So their gap without the coupling can differ from the ground state's.", "BoltzTraP2 interpolated the bands from 169 k-points that symmetry leaves distinct, and misses further points near the edges by about 2 meV.", "Each mass is that of one parabolic band with as many electrons and the same conductivity or Seebeck coefficient.", "The values without an axis are for grains of all orientations side by side.", "While one sign of carrier conducts, the coefficient depends on how the relaxation time changes with energy, and not on its length. The second set of values has scattering in proportion to the density of states, which in doped crystals missed measurements by more, nearly always falling short, and sometimes had the wrong sign.", "Doping only moves the Fermi level in the static crystal's bands, which is crude at 10²¹ per cm³. Phonon drag and polarons are left out, and whether the crystal can be so doped or so heated isn't calculated.", "The remaining notes are on the crystal's structure and ground state.", "A real form can lie above another if it is made at high pressure or temperature. DFT can also misrank two forms, as r²SCAN puts rutile above anatase, and hcp Co above bcc.", "Er is calculated as trivalent, with its 4f electrons held in the core, so their moment and levels are left out. Its PAW file is pslibrary's, regenerated with an added f projector that was set by agreement with VASP.", "r²SCAN puts Cu's and Ag's filled d levels too high, so such a compound's gap is typically 0.6 to 1.1 eV too narrow, and can close."], "structure": {"cell": {"a": 5.374, "c": 11.9}, "sites": [["Ag", "4a", 0, 0, 0], ["Er", "4a", 0, 0, 0.462], ["S", "4a", 0, 0, 0.2318], ["S", "4a", 0, 0, 0.6878]], "relaxed_in": "r²SCAN", "starting_structure": "a calculated one from the Materials Project"}, "values": {"net_doping_per_cm3": [1e+18, 1e+19, 1e+20, 1e+21], "seebeck_coefficient_microvolt_per_K": {"300 K": [-332, -151, -41, -53], "600 K": [-426, -234, -96, -93], "900 K": [-506, -315, -167, -129]}, "seebeck_coefficient_with_scattering_by_density_of_states_microvolt_per_K": {"300 K": [-282, -110, -13, 53], "600 K": [-369, -180, -29, 82], "900 K": [-427, -233, -64, 62]}, "seebeck_coefficient_by_axis_microvolt_per_K": {"a": {"300 K": [-334, -153, -45, -60], "600 K": [-431, -240, -109, -105], "900 K": [-522, -331, -189, -143]}, "c": {"300 K": [-330, -148, -34, -19], "600 K": [-418, -226, -73, -43], "900 K": [-482, -288, -124, -69]}}, "conductivity_over_relaxation_time_1e18_per_ohm_m_s": {"300 K": [0.097, 0.94, 7.8, 30], "600 K": [0.089, 0.87, 7.0, 29], "900 K": [0.073, 0.71, 5.6, 27]}, "conductivity_over_relaxation_time_by_axis_1e18_per_ohm_m_s": {"a": {"300 K": [0.084, 0.82, 7.2, 37], "600 K": [0.079, 0.77, 6.6, 35], "900 K": [0.067, 0.66, 5.6, 33]}, "c": {"300 K": [0.12, 1.2, 9.1, 17], "600 K": [0.11, 1.1, 7.7, 17], "900 K": [0.084, 0.81, 5.8, 16]}}, "undoped_seebeck_coefficient_microvolt_per_K": {"900 K": -146}, "undoped_seebeck_coefficient_with_scattering_by_density_of_states_microvolt_per_K": {"900 K": -682}, "undoped_seebeck_coefficient_by_axis_microvolt_per_K": {"a": {"900 K": 59}, "c": {"900 K": -758}}, "undoped_conductivity_over_relaxation_time_1e18_per_ohm_m_s": {"900 K": 0.0024}, "undoped_conductivity_over_relaxation_time_by_axis_1e18_per_ohm_m_s": {"a": {"900 K": 0.0027}, "c": {"900 K": 0.0018}}, "undoped_carriers_of_each_sign_per_cm3": {"900 K": 2.1e+16}, "fermi_level_above_the_conduction_band_bottom_eV": {"300 K": [-0.03, 0.05, 0.24, 0.48], "600 K": [-0.12, 0.01, 0.22, 0.46], "900 K": [-0.25, -0.07, 0.16, 0.42]}, "conductivity_mass_in_electron_masses": {"300 K": [0.29, 0.3, 0.36, 0.92], "600 K": [0.32, 0.32, 0.4, 0.97], "900 K": [0.39, 0.4, 0.5, 1.0]}, "seebeck_mass_in_electron_masses": {"300 K": [0.28, 0.29, 0.3, 1.8], "600 K": [0.29, 0.3, 0.37, 1.6], "900 K": [0.37, 0.38, 0.51, 1.6]}, "highest_power_factor_over_relaxation_time_1e10_W_per_m_K2_s": {"300 K": 8.4, "600 K": 25, "900 K": 46}, "doping_at_that_power_factor_per_cm3": {"300 K": 1e+21, "600 K": 1e+21, "900 K": 1e+21}, "seebeck_coefficient_at_that_power_factor_microvolt_per_K": {"300 K": -53, "600 K": -93, "900 K": -129}, "with_a_coefficient_of_at_least_100_microvolt_per_K": {"highest_power_factor_over_relaxation_time_1e10_W_per_m_K2_s": {"300 K": 2.2, "600 K": 6.3}, "doping_at_that_power_factor_per_cm3": {"300 K": 1e+19, "600 K": 9e+19}, "seebeck_coefficient_at_that_power_factor_microvolt_per_K": {"300 K": -133, "600 K": -101}}, "gap_of_these_bands_eV": 1.3}, "ground_state": {"method": "r²SCAN", "program": "our DFT code", "energy_above_hull_meV_per_atom": 18, "magnetic_order_without_4f_moments": "none"}, "notes_on_the_results": {"notes": ["The bands have a gap of 1.30 eV, against a gap of 1.31 eV without spin–orbit coupling. The 4f electrons of Er are held in the core. That leaves out their moments, which would scatter the carriers, and their levels, which may lie in the gap and trap them.", "Within 0.3 eV of their bottom, the conduction bands have minima at Γ (one valley).", "The undoped values hang on the gap, and the coefficient above all on the assumption that electrons and holes have the same relaxation time. At 900 K they hold only for a perfect crystal, since a real one's defects can outnumber so few carriers. At 300 and 600 K the gap is too wide for the sums to give them.", "The highest power factor is sought among the dopings of 10¹⁷ to 10²¹ per cm³ that give the coefficient the carriers' own sign, and leave the Fermi level within 0.5 eV of the gap. At 300, 600 and 900 K it is still rising at one of those limits. At 300 and 600 K its coefficient is under 100 μV/K in size, so the carriers' own conduction of heat would leave a poor thermoelectric.", "The remaining notes are on the crystal's structure and ground state.", "The crystal lies 18 meV per atom above another structure of this formula, one built by analogy in space group Pnma."]}, "run_times": {"this_property": ["VASP, r²SCAN single point, 2 runs (8 atoms): 31 s (32 k-points, light settings) and 97 s (147 k-points) on 4 vCPUs (AMD EPYC).", "VASP, r²SCAN single point with band energies (8 atoms, 75 k-points, bands at 46 k-points): 5.6 min on 4 vCPUs (AMD EPYC).", "VASP, r²SCAN+SOC single point with band energies, 3 runs (8 atoms, 75 k-points): from 7.3 min (bands at 30 k-points) to 22 min (bands at 94 k-points) on 16 vCPUs (AMD EPYC), summing to 47 min.", "BoltzTraP2, band interpolation and Boltzmann transport (8 atoms, 16 bands, 169 irreducible k-points): 5 s on 4 vCPUs (Intel Xeon).", "BoltzTraP2, band interpolation and search for valleys (8 atoms, 16 bands, 169 irreducible k-points): 2 s on 4 vCPUs (Intel Xeon).", "Together these used 13 vCPU-hours."]}}